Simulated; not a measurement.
{"formula": "KTiI3", "space_group": "P1", "property": "Bader charges", "method": {"name": "r²SCAN+U+rVV10 (U = 1.4 eV on Ti), with Bader's analysis of the density", "program": "our DFT code", "known_error": "In our tests on over 100 crystals, our DFT code's and VASP's mean charges of an element differed by 0.01 e in the median, and by about 0.3 e at most, in perchlorates, where our DFT code's match a calculation with all the electrons."}, "notes": ["A Bader charge is not an oxidation state: in a salt it's usually smaller, and in an alloy it also counts how the atoms share the space.", "Our own script averages the atoms' charges, and gives any maximum of the density on a bond between two like atoms of a non-metal or metalloid to those atoms.", "The values leave out spin–orbit coupling.", "The remaining notes are on the crystal's structure and ground state.", "In our tests on five chlorides and bromides, the gap in r²SCAN with a U was up to 1.5 eV too narrow.", "r²SCAN+U+rVV10 can choose the wrong magnetic order, or give one to a crystal that really has none.", "With a U, an order of the d orbitals can distort a crystal far more than it really does."], "structure": {"cell": {"a": 7.064, "b": 13.672, "c": 13.722, "alpha": 60.25, "beta": 89.96, "gamma": 89.97}, "sites": [["K", "1a", 0, 0, 0], ["K", "1a", 0.0004, 0.3037, 0.3242], ["K", "1a", 0.0003, 0.6772, 0.6267], ["K", "1a", 0.4989, 0.9858, 0.6346], ["K", "1a", 0.5, 0.684, 0.3081], ["K", "1a", 0.501, 0.3086, 0.0072], ["Ti", "1a", 0.0822, 0.3268, 0.6508], ["Ti", "1a", 0.0937, 0.6591, 0.9834], ["Ti", "1a", 0.3128, 0.9935, 0.3166], ["Ti", "1a", 0.5852, 0.6593, 0.9826], ["Ti", "1a", 0.5922, 0.3272, 0.65], ["Ti", "1a", 0.8126, 0.9933, 0.3172], ["I", "1a", 0.0637, 0.1633, 0.1446], ["I", "1a", 0.0636, 0.8186, 0.3225], ["I", "1a", 0.0636, 0.9979, 0.4863], ["I", "1a", 0.3361, 0.5189, 0.5811], ["I", "1a", 0.3367, 0.2007, 0.8408], ["I", "1a", 0.3367, 0.2596, 0.5257], ["I", "1a", 0.3373, 0.5926, 0.8526], ["I", "1a", 0.3393, 0.8562, 0.9171], ["I", "1a", 0.3401, 0.5278, 0.1788], ["I", "1a", 0.5635, 0.8234, 0.489], ["I", "1a", 0.5636, 0.1682, 0.3112], ["I", "1a", 0.5641, 0.9889, 0.1473], ["I", "1a", 0.8362, 0.1294, 0.7183], ["I", "1a", 0.8359, 0.394, 0.7809], ["I", "1a", 0.8374, 0.4592, 0.4545], ["I", "1a", 0.8374, 0.4675, 0.0509], ["I", "1a", 0.8376, 0.7855, 0.7925], ["I", "1a", 0.8393, 0.7261, 0.1085]], "relaxed_in": "r²SCAN+U+rVV10 (U = 1.4 eV on Ti)", "starting_structure": "a calculated one from the Materials Project"}, "values": {"mean_charges_e": {"K": 0.85, "Ti": 1.36, "I": -0.74}, "mean_basin_volumes_Å3": {"K": 23.6, "Ti": 13.7, "I": 50.8}}, "ground_state": {"method": "r²SCAN+U+rVV10", "program": "our DFT code", "energy_above_hull_meV_per_atom": 26, "magnetic_order": "ferrimagnetic"}, "notes_on_the_results": {"notes": ["The remaining notes are on the crystal's structure and ground state.", "The crystal's structure is within 0.1 Å of space group P2_1.", "The crystal's relaxation began in space group P6_3 with 30 atoms in the primitive cell, and didn't keep that symmetry."]}, "run_times": {"this_property": ["Our DFT code, r²SCAN+U+rVV10 single point with Bader charges (30 atoms, 48 k-points, spin-polarised): 12 min on 16 vCPUs (Intel Xeon)."]}}